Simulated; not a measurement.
{"formula": "Mn2V3O8", "space_group": "C2/m", "property": "orbital make-up of the electronic states", "method": {"name": "r²SCAN+U (U = 1.7 eV on Mn and 1 eV on V), with Löwdin's projections of the states", "program": "our DFT code", "known_error": "In our tests on eleven compounds of Cr to Ni, VASP's U, which acts on other orbitals than our DFT code's, gave the d states 1 to 9 points more of the valence edge, in one made the lowest empty state another band's, and moved the d states' centre up by up to 0.4 eV and the anion's p down by up to 0.6 in the five where those were compared, while another choice of orbitals often changes a share by 10 to 60% of itself."}, "notes": ["Our DFT code projects the states on free atoms' orbitals, made orthogonal by Löwdin's method, and our own script averages over energy, so counts and shares are approximate.", "A shell's centre is the mean energy of the middle 80% of its filled states, over all its element's atoms, and its marks are the means around their 10% and 90% points. Its count includes its share of the bonds, so a formally empty shell has one too.", "What a shell has below the lowest energy that is counted, as in the 2s bands of N, O and F, is left out, so its count can be short.", "Energies are from the valence-band top, and states are counted down to −12 eV. A shell may have gaps between its marks, so its centre is a mean and needn't be a level. Weight in a distant band can pull a mark far out, and the centre too.", "The U lowers the filled states of the shell that it acts on and raises the empty ones, so these figures depend on its size.", "The shares of the highest filled and the lowest empty state are means over any states that are degenerate with them. Those within 0.3 eV can differ, since a flatter band nearby can outweigh that state.", "The rest of the states lies in shells that aren't named, such as most elements' outer s, or in no orbital, as between the atoms. Most metals' empty p shells aren't projected on, so their neighbours' counts and shares take in part of that weight.", "The remaining notes are on the crystal's structure and ground state.", "In our tests on oxides, the gap in r²SCAN with a U missed measured ones by 0.5 eV on average, and was about as often too wide as too narrow.", "r²SCAN+U can choose the wrong magnetic order, or give one to a crystal that really has none."], "caution": "The crystal's structure or ground state is in some doubt; see the notes after the results.", "values": {"filled_shells": {"Mn 3d": {"electrons_per_atom": 5.1, "centre_eV": -2.76, "lower_mark_eV": -5.3, "upper_mark_eV": -1.1}, "V 3d": {"electrons_per_atom": 2.9, "centre_eV": -3.69, "lower_mark_eV": -6.2, "upper_mark_eV": -0.2}, "O 2p": {"electrons_per_atom": 5.0, "centre_eV": -4.13, "lower_mark_eV": -6.0, "upper_mark_eV": -1.9}}, "shares_within_0.3_eV_of_the_valence_band_top_percent": {"V 3d": 61, "O 2p": 27, "Mn 3d": 9, "the rest": 3}, "shares_within_0.3_eV_of_the_conduction_band_bottom_percent": {"V 3d": 74, "O 2p": 21, "Mn 3d": 2, "the rest": 3}, "shares_of_the_highest_filled_state_percent": {"V 3d": 55, "O 2p": 33, "Mn 3d": 8, "the rest": 4}, "shares_of_the_lowest_empty_state_percent": {"V 3d": 73, "O 2p": 22, "Mn 3d": 3, "the rest": 2}}, "structure": {"cell": {"a": 10.594, "b": 5.975, "c": 4.832, "beta": 111.08}, "sites": [["Mn", "4i", 0.2763, 0, 0.8408], ["V", "2a", 0, 0, 0], ["V", "4h", 0, 0.2732, 0.5], ["O", "4i", 0.1025, 0, 0.3977], ["O", "4i", 0.3945, 0, 0.5764], ["O", "8j", 0.1128, 0.2244, 0.8907]], "relaxed_in": "r²SCAN+U (U = 1.7 eV on Mn and 1 eV on V)", "starting_structure": "a calculated one from the Alexandria database"}, "ground_state": {"method": "r²SCAN+U", "program": "our DFT code", "energy_above_hull_meV_per_atom": 27, "magnetic_order": "antiferromagnetic"}, "notes_on_the_results": {"notes": ["The remaining notes are on the crystal's structure and ground state.", "The electrons with a U may settle in several states, and this is the lowest that a search found in this cell."]}, "run_times": {"this_property": ["Our DFT code, r²SCAN+U single point with density of states (26 atoms, 105 k-points, 720-point k-mesh for the density of states, spin-polarised): 4.2 min on 16 vCPUs (AMD EPYC)."]}}